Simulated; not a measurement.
{"formula": "CrMnRh2", "space_group": "Cmmm", "property": "relaxed structure and formation energy", "method": {"name": "r²SCAN", "program": "dft", "known_error": "On magnetic metals in our tests, it missed measured formation enthalpies by 0.08 eV per atom and volumes by 2% on average. Its competing phases and elements may have used any of our builds. Put on one zero, their energies agreed within 0.13 meV per atom in nine of ten, but about one magnetic run in fifty ended in another state."}, "notes": ["A learned potential took the relaxation's first steps, and DFT finished it. No distortion of lower symmetry was looked for, except any that an order of spins or orbitals brings, so the crystal may be unstable against one.", "In our tests the cohesive energies of 22 transition metals missed by 0.4 eV per atom on average, and a compound carries its elements' errors in proportion.", "The states at the Fermi level are averaged over about 0.1 eV.", "The formation energy is relative to antiferromagnetic bcc Cr, antiferromagnetic δ-Mn (lower in r²SCAN than its usual form) and fcc Rh.", "r²SCAN puts the magnetic metals Cr, Fe and Co too low in energy beside many of their compounds, so one that has been made can seem unstable, most of all where that element is among its competing phases. In our tests, the formation energies of CoSb, Co₂P, Zr₂Co, HfCo₂, FeGe, FeSi and Cr₃Si lay about 0.1 to 0.2 eV per atom above measured ones, but those of Pt's alloys with Cr or Fe (CrPt₃, FePt, FePt₃ and Fe₃Pt) lay about as far below.", "r²SCAN can give a metal moments that are too large, or that the real one lacks, and can choose the wrong order."], "caution": "Some of these results are doubtful; see the notes after them.", "values": {"formation_energy_eV_per_atom": -0.287, "energy_above_hull_meV_per_atom": 3, "cohesive_energy_eV_per_atom": 4.69, "band_gap_eV": 0.0, "states_at_fermi_level_per_eV_per_atom": 0.87, "unenhanced_sommerfeld_coefficient_mJ_per_K2_per_mol_of_atoms": 2.06, "density_g_per_cm3": 9.55, "volume_Å3_per_atom": 13.6, "magnetic_order": "antiferromagnetic", "kind_of_order_is_decided_in_this_method": true, "net_moment_μB_per_formula_unit": 0.0, "dimensions_of_bonding": 3, "is_polar": false, "nearest_neighbours_Å": {"Cr–Rh": 2.65, "Mn–Rh": 2.65}, "neighbours": {"Cr": "8 Rh at 2.65 Å, 2 Mn at 2.73 Å and 2 Cr at 2.74 Å [cuboctahedron]", "Mn": "8 Rh at 2.65 Å, 2 Cr at 2.73 Å and 2 Mn at 2.74 Å [cuboctahedron]", "Rh": "4 Cr at 2.65 Å, 4 Mn at 2.65 Å and 4 Rh (2 at 2.73 and 2 at 2.74 Å) [cuboctahedron]"}, "lowest_mixture_of_other_formulas": [{"formula": "CrRh", "space_group": "Pmma", "share_of_atoms": 0.5, "formation_energy_eV_per_atom": -0.159, "structure_is_by_analogy": true}, {"formula": "MnRh", "space_group": "Pm-3m", "share_of_atoms": 0.5, "formation_energy_eV_per_atom": -0.42, "structure_is_from": "the Materials Project"}], "energy_above_that_mixture_meV_per_atom": 3}, "structure": {"cell": {"a": 5.466, "b": 7.273, "c": 2.736}, "sites": [["Cr", "2a", 0, 0, 0], ["Mn", "2b", 0.5, 0, 0], ["Rh", "4f", 0.25, 0.25, 0.5]], "relaxed_in": "r²SCAN", "before_relaxation": {"source": "a calculated one from the Alexandria database", "space_group": "Cmmm", "cell": {"a": 5.461, "b": 7.139, "c": 2.8}, "sites": [["Cr", "2a", 0, 0, 0], ["Mn", "2b", 0.5, 0, 0], ["Rh", "4f", 0.25, 0.25, 0.5]]}}, "notes_on_the_results": {"notes": ["The hull is built from a list of measured and predicted phases of these elements, in the same method. Most of those were relaxed by a learned potential and then loosely by DFT, which in a few left the potential's cell as it was. Where a further search of such a phase's structure and magnetic order ended lower and lowers the hull, that result counts.", "Another structure of this formula, one from Alexandria in space group P4/mmm, lies 4 meV per atom below the crystal, which counts as a tie, and has nearly the same volume."]}, "run_times": {"relaxation_and_ground_state": ["The learned potential PET-OMat, first guess at the structure, which DFT may not use (4 atoms): 12 s on 4 vCPUs (AMD EPYC).", "r²SCAN single point, 36 runs (spin-polarised): from 4 s (4 atoms, 225 k-points) to 16 s (8 atoms, 512 k-points, light settings) on 4 vCPUs (AMD EPYC), summing to 5.5 min.", "r²SCAN single point, 2 runs (spin-polarised): 8 s (16 atoms, 256 k-points, light settings) and 15 s (8 atoms, 10×10×10 k-mesh) on 16 vCPUs.", "r²SCAN relaxation, 12 runs (spin-polarised): from 6 s (4 atoms, 700 k-points, 4 steps) to 41 s (16 atoms, 972 k-points, 4 steps) on 16 vCPUs, summing to 3.2 min.", "r²SCAN single point with band energies (8 atoms, 10×10×10 k-mesh, bands at 326 k-points, spin-polarised): 41 s on 16 vCPUs (Intel Xeon).", "Together these used 91 vCPU-minutes."]}}